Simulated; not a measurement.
{"formula": "CaMn2O4", "space_group": "Pbcm", "property": "relaxed structure and ground state", "method": {"name": "r²SCAN+U (U = 1.7 eV on Mn)", "program": "dft", "in_general": "The crystal is relaxed with density functional theory in a plane-wave PAW code, using r²SCAN+U, with spin. That is r²SCAN, a meta-GGA functional, with Dudarev's U of 1.4 eV on Ti, 1 eV on V, 1 eV on Cr, 1.7 eV on Mn, 2.5 eV on Fe, 2.3 eV on Co, 2.4 eV on Ni, 2.7 eV on Mo and 3 eV on W. DFT starts from a learned potential's guess (PET-MAD or PET-OMat) where that lies near the starting structure, and from the starting structure too where the guess goes far. A few collinear magnetic orders are tried wherever a moment survives, and the relaxation keeps the starting symmetry unless such an order, or an order of the orbitals, lowers it. All this is at 0 K, for perfectly ordered crystals, without zero-point energy, spin–orbit coupling or long-range dispersion forces. Each U acts on the metal's d orbitals, made orthogonal to its neighbours' orbitals. Shinagawa et al. fitted the values to oxides' enthalpies and cathodes' voltages (2026, arXiv:2611.35542), and we refitted V's and Fe's to measured enthalpies, since theirs act on other orbitals and are too strong on these. With a U the d electrons can settle in several states. So where a magnetic ion's electrons have a choice of orbitals, or a magnet has little or no gap, the DFT code searches for the lowest state within the cell. Where its orbitals have less symmetry than the crystal, the atoms are free to follow. Bonding puts some charge into orbitals that are formally empty, most often under 0.4 of an electron for each orbital and spin, but up to about 0.75 in those that point at the anions around trivalent or tetravalent Mn or Ni. So a d shell's printed occupations add up to more than its ion's count, by about 0.3 for a divalent ion in an oxide, 1 for a trivalent one, 2 for a tetravalent one, and 2 to 4.5 where it is formally empty.", "caveats": ["The reference energies of O₂, F₂, Cl₂ and each metal with a U, and most values of U, were fitted to measured formation enthalpies, which may have included this crystal's."]}, "caution": "Some of these results are doubtful; see the notes after them.", "structure": {"cell": {"a": 3.162, "b": 9.994, "c": 9.696}, "sites": [["Ca", "4d", 0.1815, 0.1478, 0.25], ["Mn", "8e", 0.2984, 0.6126, 0.5684], ["O", "4c", 0.093, 0.25, 0], ["O", "4d", 0.3099, 0.8152, 0.25], ["O", "8e", 0.3015, 0.5275, 0.1079]], "relaxed_in": "r²SCAN+U (U = 1.7 eV on Mn)", "starting_structure": "a measured one from the Crystallography Open Database", "before_relaxation": {"space_group": "Pbcm", "cell": {"a": 3.149, "b": 9.98, "c": 9.66}, "sites": [["Ca", "4d", 0.185, 0.15, 0.25], ["Mn", "8e", 0.292, 0.613, 0.567], ["O", "4c", 0.099, 0.25, 0], ["O", "4d", 0.31, 0.814, 0.25], ["O", "8e", 0.295, 0.5263, 0.1085]]}}, "values": {"volume_Å3_per_atom": 10.94, "density_g_per_cm3": 4.64, "formation_energy_eV_per_atom": -2.469, "band_gap_eV": 2.26, "least_direct_gap_eV": 2.26, "magnetic_order": "antiferromagnetic", "net_spin_moment_μB_per_formula_unit": 0.0, "largest_atomic_spin_moment_μB": 3.3}, "measured": ["Measured at 280 K: a = 3.149 Å, b = 9.980 Å and c = 9.660 Å (Zouari et al., Journal of Alloys and Compounds, 2003; COD 9012372). The relaxed volume is 0.9% larger. In the measured cell, the relaxed fractional coordinates put every atom within 0.03 Å of its measured place."], "notes_on_the_results": {"notes": ["Relaxed CaMn₂O₄: space group Pbcm, 28 atoms in the primitive cell, 10.94 Å³ per atom, 4.64 g/cm³", "Neighbours: Ca has 8 O at 2.28 to 2.65 Å. Mn has 6 O (4 at 1.90 to 1.96 and 2 at 2.39 to 2.46 Å) [MnO₆ octahedron, uneven bonds, angles 81 to 95°]. O1 has 4 Mn (2 at 1.96 and 2 at 2.46 Å, the nearest two 102° apart) and 2 Ca at 2.65 Å. O2 has 2 Mn at 1.90 Å (135° apart) and 2 Ca at 2.28 and 2.32 Å. O3 has 3 Mn (1 at 1.91, 1 at 1.93 and 1 at 2.39 Å, the nearest two 99° apart) and 2 Ca at 2.38 and 2.45 Å. The shortest Mn–Mn distance is 2.91 Å, Ca–Ca 3.16 Å and Ca–Mn 3.16 Å.", "Formation energy: −2.469 eV per atom, from fcc Ca (space group Fm-3m), Mn's fitted energy and O₂'s fitted energy.", "Magnetism: antiferromagnetic, with no net moment. Spins are opposed in all of the Mn–Mn pairs at 2.91 Å and in all at 3.05 Å. The pairs that O bridges at over 140° are Mn–O–Mn at 4.39 Å (167°), all parallel. The moments within atomic spheres, whose radii are about 0.4 of each atom's shortest bond and so grow with it, are Mn ±3.30, O3 ±0.03 μB.", "This is the lowest state found from 38 collinear starts. On the structure relaxed from parallel spins, rougher runs with fewer k-points give the states these energies in meV per Mn, by the share of Mn–Mn pairs that are opposed: this order (all at 2.92 Å, all at 3.09 Å, all at 3.51 Å and none at 4.42 Å), −30; all at 2.92 Å, none at 3.09 Å, all at 3.51 Å and none at 4.42 Å, −26; all at 2.92 Å, all at 3.09 Å, none at 3.51 Å and none at 4.42 Å, −23; all at 2.92 Å, none at 3.09 Å, none at 3.51 Å and none at 4.42 Å, −19.1; all at 2.92 Å, none at 3.09 Å, all at 3.51 Å and all at 4.42 Å, −6.3; parallel, 0. With each relaxed and with the full k-points, this state lies 33 meV per Mn below parallel spins. The list leaves out further states, from −16.5 up.", "Occupations of the d shells' natural orbitals, out of 1 for each spin, with U = 1.7 eV on Mn: Mn, majority 1.00 × 2, 0.99, 0.97, 0.48 and minority 0.26, 0.12, 0.10, 0.08, 0.07.", "These electrons may settle in several states, and this is the lowest that a search found in this cell.", "Band gap (r²SCAN+U): 2.26 eV, direct. That is in the zone of the magnetic cell, which is twice as large as the crystal's primitive cell and folds its bands."]}, "run_times": {"this_calculation": ["The learned potential PET-OMat, first guess at the structure, which DFT may not use (28 atoms): 10 s on 4 vCPUs (AMD EPYC).", "r²SCAN+U single point, 37 runs (spin-polarised): from 17 s (56 atoms, 12 k-points, light settings) to 2.0 min (28 atoms, 24 k-points, light settings) on 4 vCPUs, summing to 24 min.", "r²SCAN+U single point, 8 runs (spin-polarised): from 8 s (56 atoms, 12 k-points, light settings) to 34 s (56 atoms, 72 k-points) on 16 vCPUs, summing to 2.3 min.", "r²SCAN+U search for the lowest filling of the orbitals, 2 runs (spin-polarised, light settings): 66 s (28 atoms, 10 k-points) and 92 s (56 atoms, 8 k-points) on 4 vCPUs (Intel Xeon 6975P-C).", "r²SCAN+U relaxation (28 atoms, 32 k-points, spin-polarised, 5 steps): 25 s on 4 vCPUs (AMD EPYC 9R05).", "r²SCAN+U relaxation, 2 runs (spin-polarised): 17 s (28 atoms, 32 k-points, 5 steps) and 35 s (56 atoms, 16 k-points, 6 steps) on 16 vCPUs (AMD EPYC).", "r²SCAN+U single point with band energies (56 atoms, 72 k-points, bands at 54 k-points, spin-polarised): 6 s on one H100 GPU.", "r²SCAN+U single point with band energies (56 atoms, 72 k-points, bands at 4 k-points, spin-polarised): 34 s on 16 vCPUs (AMD EPYC).", "Together these used 2.8 vCPU-hours and 6 s of an H100."]}}